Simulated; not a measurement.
{"formula": "SrSb2O6", "space_group": "P-31m", "property": "elastic stiffness", "method": {"name": "r²SCAN, from the stresses under strains of about 1% with the atoms relaxed, at 0 K", "program": "dft", "known_error": "In our tests of r²SCAN on semiconductors and insulators without moments, the bulk modulus was typically 6% from the measured one (167 crystals), and the shear modulus 4%, mostly too high (57)."}, "notes": ["The constants are the independent ones, in Voigt's notation, with x along a and y in the plane of a and b.", "The first three moduli are a polycrystal's, as Hill's means of Reuss's and Voigt's bounds, and they give the sound speeds and the Debye temperature. The hydrostatic bulk modulus is a single crystal's, in the limit of zero pressure. The minimum conductivity is Cahill's estimate of what vibrations alone would carry in the same solid fully disordered, at high temperature, and isn't the crystal's.", "An elastically stable crystal can still have unstable vibrations.", "The values leave out spin–orbit coupling.", "The remaining notes are on the crystal's structure and ground state.", "The gap in r²SCAN is typically 20 to 30% too narrow, by our tests."], "structure": {"cell": {"a": 5.291, "c": 5.397}, "sites": [["Sr", "1a", 0, 0, 0], ["Sb", "2d", "1/3", "2/3", 0.5], ["O", "6k", 0.3771, 0, 0.295]], "relaxed_in": "r²SCAN", "starting_structure": "a measured one from the Crystallography Open Database"}, "values": {"bulk_modulus_GPa": 102, "shear_modulus_GPa": 50.2, "young_modulus_GPa": 129, "poisson_ratio": 0.29, "elastically_stable": true, "elastic_constants_GPa": {"C11": 240, "C12": 111, "C13": 53.3, "C33": 107, "C44": 41.8, "C15": 15.5}, "density_g_per_cm3": 5.42, "hydrostatic_bulk_modulus_GPa": 90.4, "bulk_modulus_bounds_GPa": [90.4, 113], "shear_modulus_bounds_GPa": [46.3, 54.2], "universal_anisotropy_index": 1.1, "bulk_over_shear_modulus": 2.03, "young_moduli_along_x_y_z_GPa": [168, 168, 90.3], "linear_compressibilities_along_x_y_z_per_TPa": [1.68, 1.68, 7.71], "longitudinal_sound_speed_km_per_s": 5.58, "transverse_sound_speed_km_per_s": 3.04, "mean_sound_speed_km_per_s": 3.4, "debye_temperature_K": 414, "minimum_lattice_thermal_conductivity_W_per_m_K": 1.1}, "ground_state": {"method": "r²SCAN", "program": "dft", "energy_above_hull_meV_per_atom": 0, "magnetic_order": "none"}, "run_times": {"this_property": ["r²SCAN relaxation in a fixed cell for the elastic constants, 4 runs (9 atoms, 150 k-points, 5 steps): 15 to 18 s each on 16 vCPUs (AMD EPYC), summing to 63 s.", "r²SCAN relaxation in a fixed cell for the elastic constants (9 atoms, 150 k-points, 1 step): 5 s on 4 vCPUs (AMD EPYC).", "Together these used 17 vCPU-minutes."]}}